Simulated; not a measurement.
{"formula": "La4RhPtTe2", "space_group": "P2/m", "property": "electric field gradients and quadrupole couplings", "method": {"name": "r²SCAN+rVV10", "program": "dft", "known_error": "These runs use's own PAW data, which differ from the ground state's."}, "notes": ["The gradients are for atoms at rest. Vzz is the tensor's principal value of largest size. A coupling is the size of eQVzz/h, for the isotope's tabulated quadrupole moment Q (Stone, IAEA, INDC(NDS)-0833, 2021). A site's number counts its element's sites in the structure's order.", "Spin–orbit coupling is left out, which can move the gradients at and beside Pt and Te. In our tests it moved some heavy elements' by next to nothing, and Bi's in Bi₂Se₃ by over half.", "We haven't compared a gradient at Pt with measurement, so the known error doesn't cover it."], "caution": "Some of these results are doubtful; see the notes after them.", "structure": {"cell": {"a": 7.417, "b": 4.27, "c": 8.036, "beta": 107.65}, "sites": [["La", "2m", 0.257, 0, 0.7868], ["La", "2n", 0.233, 0.5, 0.2115], ["Rh", "1a", 0, 0, 0], ["Pt", "1e", 0.5, 0.5, 0], ["Te", "1f", 0, 0.5, 0.5], ["Te", "1g", 0.5, 0, 0.5]], "relaxed_in": "r²SCAN+rVV10", "starting_structure": "a calculated one from the Alexandria database"}, "values": {"sites": {"La1": {"Vzz_1e21_V_per_m2": -5.8, "asymmetry": 0.05, "isotope": "139La", "quadrupole_coupling_size_MHz": 28.9, "highest_NQR_line_MHz": 6.19}, "La2": {"Vzz_1e21_V_per_m2": -4.16, "asymmetry": 0.04, "isotope": "139La", "quadrupole_coupling_size_MHz": 20.7, "highest_NQR_line_MHz": 4.44}, "Rh": {"Vzz_1e21_V_per_m2": -2.48, "asymmetry": 0.03}, "Pt": {"Vzz_1e21_V_per_m2": -7.01, "asymmetry": 0.73, "Vzz_axis": "at 56° to its shortest bond (to La)"}, "Te1": {"Vzz_1e21_V_per_m2": 5.39, "asymmetry": 0.16}, "Te2": {"Vzz_1e21_V_per_m2": 5.29, "asymmetry": 0.23}}}, "ground_state": {"method": "r²SCAN+rVV10", "program": "dft", "energy_above_hull_meV_per_atom": 46, "magnetic_order": "none"}, "notes_on_the_results": {"notes": ["By Löwdin's projections in the DFT code, Pt's d orbitals hold 9.02 electrons, and dxy + dx²−y² − (dxz + dyz)/2 − dz² is −0.02, with z along the axis of Vzz. These counts move charge from anions to cations, so they compare only between sites with like neighbours, and to about 0.03 electron. A positive imbalance makes Vzz more positive, but uneven p orbitals, which aren't counted, often outweigh it.", "The gradient at Pt is what is left of large parts that cancel.", "At La1, La2, Rh, Te1 and Te2, a coarser mesh of k-points may change the gradient by up to a quarter, or by 0.04 × 10²¹ V/m² where it is small.", "The remaining notes are on the crystal's structure and ground state.", "Spin–orbit coupling takes the ground state's density of states at the Fermi level from 0.75 to 0.59 per eV per atom. So large a change may come from a sharp peak, and is then unreliable."]}, "run_times": {"this_property": ["r²SCAN+rVV10 single point with electric field gradients (8 atoms, 1,680 k-points): 93 s on 16 vCPUs (Intel Xeon).", "r²SCAN+rVV10 single point with electric field gradients on a coarser k-mesh as a check (8 atoms, 792 k-points): 1.9 min on 4 vCPUs (Intel Xeon).", "r²SCAN+rVV10 single point (8 atoms, 384 k-points): 21 s on 16 vCPUs (AMD EPYC).", "Together these used 38 vCPU-minutes."]}}